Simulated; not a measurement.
{"material": "amorphous Y₀.₆Si₀.₄O₁.₂₄N₀.₃₁ on 4H-SiC", "family": "amorphous insulators on GaN and silicon carbide", "design": {"channel": "4H-SiC", "host": "Y", "guest": "Si", "share": 0.4, "nitrogen": 0.2}, "what": "one periodic stack of amorphous Y₀.₆Si₀.₄O₁.₂₄N₀.₃₁ and 4H-SiC(0001), with two interfaces", "formula": "Y24C120H24N14O59Si136", "method": "Quenched from the melt with the learned potential PET-MAD, and partly relaxed in r²SCAN with the channel's inner planes held. The barriers use this stack's line-up, HSE06 edges for the channel, and dielectric-dependent PBE0 edges for the vibrating glass. The channel is two mirrored halves, whose backs are capped with hydrogen and face each other across a gap.", "check_against_measurements": {"summary": "Barriers for holes were compared with 18 photoemission values from three groups, mostly of simple oxides on GaN. A change of insulator within one group's values was 0.63 eV off, against 1.03 eV for predicting no change, but among the metal oxides alone it was hardly better than predicting no change. Barriers for electrons failed the same check (1.6 eV off, no better than no change), and oxynitrides, the interface's own dipole and the other properties are unchecked.", "properties": {"barrier for holes": {"bar": "missed, with an error in a change of 0.63 eV, where 0.5 was allowed and predicting no change gives 1.03", "least_change_taken_as_resolved": "0.65 eV"}}, "failed": {"barrier for electrons": "an error in a change of 1.63 eV, against a bar of 0.50 and 1.60 for predicting no change"}}, "known_limit": "Against 12 measured cases on GaN and SiC, ten of this method's conduction edges were within about 0.8 eV, as often high as low. MgO's was about 3 eV too low, and that of an oxide of Al and Ti 1.5 eV too high. So a change in the barrier for electrons between insulators was no better than predicting none.", "caveats": ["By our own rule, a cell is partly crystallised if its cations' strongest Bragg peak is over half a perfect crystal's. Glassy ones have 0.15 to 0.4 of it, and some lie between.", "The hybrid's gaps of these glasses can miss those of real films by about 2 eV either way. Silica's is 9.9 eV against a measured 8.9 (Afanas'ev and Stesmans, 2000), and MgO's barriers on GaN are 2.3 eV for holes and 0.1 for electrons, against a measured 1.2 and 2.8 (Supardan and colleagues, 2019)."], "quench_ps": 13.8, "partly_crystallised": false, "strongest_bragg_peak_of_the_cations": 0.167, "barriers_ev": {"electrons": 0.992, "holes": 1.362}, "r2scan_gap_at_one_k_point_ev": 0.719, "largest_force_left_ev_angstrom": 0.059, "structure_from_learned_potential": {"lattice_angstrom": [[9.228, 5.328, 0.0], [-9.228, 5.328, 0.0], [0.0, 0.0, 46.08]], "sites_fractional": [["Si", 0.9945, 0.503, 0.597], ["Si", 0.1628, 0.8341, 0.5963], ["Si", 0.9982, 0.0005, 0.5945], ["Si", 0.169, 0.3418, 0.598], ["Si", 0.3404, 0.6692, 0.5982], ["Si", 0.3353, 0.1691, 0.5951], ["Si", 0.5024, 0.497, 0.5943], ["Si", 0.666, 0.8334, 0.586], ["Si", 0.5021, 0.0039, 0.5932], ["Si", 0.6651, 0.3342, 0.5936], ["Si", 0.8335, 0.6764, 0.5961], ["Si", 0.8343, 0.172, 0.5921], ["C", 0.1693, 0.668, 0.5842], ["C", 0.3325, 0.999, 0.582], ["C", 0.1658, 0.1706, 0.5824], ["C", 0.3366, 0.5035, 0.5824], ["C", 0.4988, 0.8353, 0.5811], ["C", 0.4995, 0.3327, 0.5799], ["C", 0.6648, 0.6667, 0.5799], ["C", 0.8329, 0.0021, 0.5805], ["C", 0.6665, 0.1677, 0.5792], ["C", 0.832, 0.5058, 0.5816], ["C", 0.0013, 0.8369, 0.5808], ["C", 0.0017, 0.3387, 0.5818], ["Si", 0.1668, 0.6663, 0.5415], ["Si", 0.3326, 0.9998, 0.5404], ["Si", 0.167, 0.168, 0.5409], ["Si", 0.333, 0.5001, 0.541], ["Si", 0.4985, 0.833, 0.5392], ["Si", 0.4995, 0.333, 0.5398], ["Si", 0.6663, 0.6656, 0.539], ["Si", 0.8341, 0.0009, 0.5389], ["Si", 0.6665, 0.1674, 0.5391], ["Si", 0.8336, 0.5014, 0.5407], ["Si", 0.001, 0.8337, 0.5402], ["Si", 0.0009, 0.3352, 0.5405], ["C", 0.1667, 0.5, 0.5265], ["C", 0.3333, 0.8333, 0.5265], ["C", 0.1667, 1.0, 0.5265], ["C", 0.3333, 0.3333, 0.5265], ["C", 0.5, 0.6667, 0.5265], ["C", 0.5, 0.1667, 0.5265], ["C", 0.6667, 0.5, 0.5265], ["C", 0.8333, 0.8333, 0.5265], ["C", 0.6667, 1.0, 0.5265], ["C", 0.8333, 0.3333, 0.5265], ["C", 0.0, 0.6667, 0.5265], ["C", 0.0, 0.1667, 0.5265], ["Si", 0.1667, 0.5, 0.4854], ["Si", 0.3333, 0.8333, 0.4854], ["Si", 0.1667, 1.0, 0.4854], ["Si", 0.3333, 0.3333, 0.4854], ["Si", 0.5, 0.6667, 0.4854], ["Si", 0.5, 0.1667, 0.4854], ["Si", 0.6667, 0.5, 0.4854], ["Si", 0.8333, 0.8333, 0.4854], ["Si", 0.6667, 1.0, 0.4854], ["Si", 0.8333, 0.3333, 0.4854], ["Si", 0.0, 0.6667, 0.4854], ["Si", 0.0, 0.1667, 0.4854], ["C", 0.1667, 0.6667, 0.4717], ["C", 0.3333, 0.0, 0.4717], ["C", 0.1667, 0.1667, 0.4717], ["C", 0.3333, 0.5, 0.4717], ["C", 0.5, 0.8333, 0.4717], ["C", 0.5, 0.3333, 0.4717], ["C", 0.6667, 0.6667, 0.4717], ["C", 0.8333, 0.0, 0.4717], ["C", 0.6667, 0.1667, 0.4717], ["C", 0.8333, 0.5, 0.4717], ["C", 0.0, 0.8333, 0.4717], ["C", 0.0, 0.3333, 0.4717], ["Si", 0.1667, 0.6667, 0.4308], ["Si", 0.3333, 0.0, 0.4308], ["Si", 0.1667, 0.1667, 0.4308], ["Si", 0.3333, 0.5, 0.4308], ["Si", 0.5, 0.8333, 0.4308], ["Si", 0.5, 0.3333, 0.4308], ["Si", 0.6667, 0.6667, 0.4308], ["Si", 0.8333, 0.0, 0.4308], ["Si", 0.6667, 0.1667, 0.4308], ["Si", 0.8333, 0.5, 0.4308], ["Si", 0.0, 0.8333, 0.4308], ["Si", 0.0, 0.3333, 0.4308], ["C", 1.0, 0.5, 0.4172], ["C", 0.1667, 0.8333, 0.4172], ["C", 0.0, 0.0, 0.4172], ["C", 0.1667, 0.3333, 0.4172], ["C", 0.3333, 0.6667, 0.4172], ["C", 0.3333, 0.1667, 0.4172], ["C", 0.5, 0.5, 0.4172], ["C", 0.6667, 0.8333, 0.4172], ["C", 0.5, 1.0, 0.4172], ["C", 0.6667, 0.3333, 0.4172], ["C", 0.8333, 0.6667, 0.4172], ["C", 0.8333, 0.1667, 0.4172], ["Si", 1.0, 0.5, 0.3761], ["Si", 0.1667, 0.8333, 0.3761], ["Si", 0.0, 0.0, 0.3761], ["Si", 0.1667, 0.3333, 0.3761], ["Si", 0.3333, 0.6667, 0.3761], ["Si", 0.3333, 0.1667, 0.3761], ["Si", 0.5, 0.5, 0.3761], ["Si", 0.6667, 0.8333, 0.3761], ["Si", 0.5, 1.0, 0.3761], ["Si", 0.6667, 0.3333, 0.3761], ["Si", 0.8333, 0.6667, 0.3761], ["Si", 0.8333, 0.1667, 0.3761], ["C", 0.1667, 0.6667, 0.3625], ["C", 0.3333, 0.0, 0.3625], ["C", 0.1667, 0.1667, 0.3625], ["C", 0.3333, 0.5, 0.3625], ["C", 0.5, 0.8333, 0.3625], ["C", 0.5, 0.3333, 0.3625], ["C", 0.6667, 0.6667, 0.3625], ["C", 0.8333, 0.0, 0.3625], ["C", 0.6667, 0.1667, 0.3625], ["C", 0.8333, 0.5, 0.3625], ["C", 0.0, 0.8333, 0.3625], ["C", 0.0, 0.3333, 0.3625], ["H", 0.1667, 0.6667, 0.3392], ["H", 0.3333, 0.0, 0.3392], ["H", 0.1667, 0.1667, 0.3392], ["H", 0.3333, 0.5, 0.3392], ["H", 0.5, 0.8333, 0.3392], ["H", 0.5, 0.3333, 0.3392], ["H", 0.6667, 0.6667, 0.3392], ["H", 0.8333, 0.0, 0.3392], ["H", 0.6667, 0.1667, 0.3392], ["H", 0.8333, 0.5, 0.3392], ["H", 0.0, 0.8333, 0.3392], ["H", 0.0, 0.3333, 0.3392], ["Si", 0.0014, 0.505, 0.9981], ["Si", 0.1647, 0.833, 0.0004], ["Si", 0.0049, 0.0028, 0.9993], ["Si", 0.1672, 0.3387, 0.9992], ["Si", 0.3331, 0.6685, 0.9987], ["Si", 0.3324, 0.169, 0.9997], ["Si", 0.4979, 0.5008, 0.9974], ["Si", 0.6709, 0.8359, 0.0002], ["Si", 0.5001, 0.0016, 0.0078], ["Si", 0.6607, 0.3353, 0.9997], ["Si", 0.8359, 0.6659, 0.9964], ["Si", 0.8338, 0.1752, 0.9997], ["C", 0.1674, 0.6681, 0.0137], ["C", 0.3326, 0.0009, 0.0136], ["C", 0.1674, 0.1714, 0.0133], ["C", 0.3345, 0.5029, 0.0132], ["C", 0.5012, 0.8341, 0.0133], ["C", 0.4971, 0.3362, 0.0136], ["C", 0.6674, 0.6664, 0.0118], ["C", 0.8355, 0.0058, 0.0127], ["C", 0.666, 0.1696, 0.0141], ["C", 0.8328, 0.4988, 0.0128], ["C", 0.9995, 0.8347, 0.0136], ["C", 0.0007, 0.3382, 0.0129], ["Si", 0.1658, 0.6658, 0.0544], ["Si", 0.3323, 0.0001, 0.0554], ["Si", 0.1668, 0.1682, 0.0543], ["Si", 0.3334, 0.4999, 0.0541], ["Si", 0.4998, 0.8322, 0.0553], ["Si", 0.4995, 0.3351, 0.0543], ["Si", 0.6673, 0.6659, 0.0536], ["Si", 0.8345, 0.0011, 0.0542], ["Si", 0.6674, 0.168, 0.0555], ["Si", 0.8338, 0.5006, 0.0538], ["Si", 0.999, 0.8328, 0.0541], ["Si", 0.0005, 0.3347, 0.0542], ["C", 0.1667, 0.5, 0.0682], ["C", 0.3333, 0.8333, 0.0682], ["C", 0.1667, 1.0, 0.0682], ["C", 0.3333, 0.3333, 0.0682], ["C", 0.5, 0.6667, 0.0682], ["C", 0.5, 0.1667, 0.0682], ["C", 0.6667, 0.5, 0.0682], ["C", 0.8333, 0.8333, 0.0682], ["C", 0.6667, 1.0, 0.0682], ["C", 0.8333, 0.3333, 0.0682], ["C", 0.0, 0.6667, 0.0682], ["C", 0.0, 0.1667, 0.0682], ["Si", 0.1667, 0.5, 0.1093], ["Si", 0.3333, 0.8333, 0.1093], ["Si", 0.1667, 1.0, 0.1093], ["Si", 0.3333, 0.3333, 0.1093], ["Si", 0.5, 0.6667, 0.1093], ["Si", 0.5, 0.1667, 0.1093], ["Si", 0.6667, 0.5, 0.1093], ["Si", 0.8333, 0.8333, 0.1093], ["Si", 0.6667, 1.0, 0.1093], ["Si", 0.8333, 0.3333, 0.1093], ["Si", 0.0, 0.6667, 0.1093], ["Si", 0.0, 0.1667, 0.1093], ["C", 0.1667, 0.6667, 0.123], ["C", 0.3333, 0.0, 0.123], ["C", 0.1667, 0.1667, 0.123], ["C", 0.3333, 0.5, 0.123], ["C", 0.5, 0.8333, 0.123], ["C", 0.5, 0.3333, 0.123], ["C", 0.6667, 0.6667, 0.123], ["C", 0.8333, 0.0, 0.123], ["C", 0.6667, 0.1667, 0.123], ["C", 0.8333, 0.5, 0.123], ["C", 0.0, 0.8333, 0.123], ["C", 0.0, 0.3333, 0.123], ["Si", 0.1667, 0.6667, 0.1639], ["Si", 0.3333, 0.0, 0.1639], ["Si", 0.1667, 0.1667, 0.1639], ["Si", 0.3333, 0.5, 0.1639], ["Si", 0.5, 0.8333, 0.1639], ["Si", 0.5, 0.3333, 0.1639], ["Si", 0.6667, 0.6667, 0.1639], ["Si", 0.8333, 0.0, 0.1639], ["Si", 0.6667, 0.1667, 0.1639], ["Si", 0.8333, 0.5, 0.1639], ["Si", 0.0, 0.8333, 0.1639], ["Si", 0.0, 0.3333, 0.1639], ["C", 1.0, 0.5, 0.1775], ["C", 0.1667, 0.8333, 0.1775], ["C", 0.0, 0.0, 0.1775], ["C", 0.1667, 0.3333, 0.1775], ["C", 0.3333, 0.6667, 0.1775], ["C", 0.3333, 0.1667, 0.1775], ["C", 0.5, 0.5, 0.1775], ["C", 0.6667, 0.8333, 0.1775], ["C", 0.5, 1.0, 0.1775], ["C", 0.6667, 0.3333, 0.1775], ["C", 0.8333, 0.6667, 0.1775], ["C", 0.8333, 0.1667, 0.1775], ["Si", 1.0, 0.5, 0.2186], ["Si", 0.1667, 0.8333, 0.2186], ["Si", 0.0, 0.0, 0.2186], ["Si", 0.1667, 0.3333, 0.2186], ["Si", 0.3333, 0.6667, 0.2186], ["Si", 0.3333, 0.1667, 0.2186], ["Si", 0.5, 0.5, 0.2186], ["Si", 0.6667, 0.8333, 0.2186], ["Si", 0.5, 1.0, 0.2186], ["Si", 0.6667, 0.3333, 0.2186], ["Si", 0.8333, 0.6667, 0.2186], ["Si", 0.8333, 0.1667, 0.2186], ["C", 0.1667, 0.6667, 0.2322], ["C", 0.3333, 0.0, 0.2322], ["C", 0.1667, 0.1667, 0.2322], ["C", 0.3333, 0.5, 0.2322], ["C", 0.5, 0.8333, 0.2322], ["C", 0.5, 0.3333, 0.2322], ["C", 0.6667, 0.6667, 0.2322], ["C", 0.8333, 0.0, 0.2322], ["C", 0.6667, 0.1667, 0.2322], ["C", 0.8333, 0.5, 0.2322], ["C", 0.0, 0.8333, 0.2322], ["C", 0.0, 0.3333, 0.2322], ["H", 0.1667, 0.6667, 0.2555], ["H", 0.3333, 0.0, 0.2555], ["H", 0.1667, 0.1667, 0.2555], ["H", 0.3333, 0.5, 0.2555], ["H", 0.5, 0.8333, 0.2555], ["H", 0.5, 0.3333, 0.2555], ["H", 0.6667, 0.6667, 0.2555], ["H", 0.8333, 0.0, 0.2555], ["H", 0.6667, 0.1667, 0.2555], ["H", 0.8333, 0.5, 0.2555], ["H", 0.0, 0.8333, 0.2555], ["H", 0.0, 0.3333, 0.2555], ["O", 0.8941, 0.1218, 0.8952], ["Y", 0.3711, 0.2932, 0.9309], ["Y", 0.203, 0.6668, 0.8237], ["O", 0.794, 0.1434, 0.7272], ["Y", 0.79, 0.858, 0.8708], ["O", 0.0469, 0.727, 0.9146], ["O", 0.4881, 0.4972, 0.9612], ["Si", 0.912, 0.512, 0.8631], ["O", 0.6727, 0.9022, 0.6882], ["O", 0.1127, 0.4225, 0.7043], ["O", 0.2118, 0.5629, 0.7743], ["O", 0.9359, 0.1166, 0.6801], ["Si", 0.3767, 0.6983, 0.769], ["Y", 0.9958, 0.3533, 0.6621], ["Y", 0.1999, 0.8671, 0.8831], ["N", 0.3987, 0.0149, 0.7101], ["O", 0.5099, 0.4665, 0.854], ["Y", 0.149, 0.2955, 0.7953], ["O", 0.5173, 0.1901, 0.8527], ["N", 0.1743, 0.3587, 0.6353], ["O", 0.218, 0.9528, 0.7518], ["O", 0.8261, 0.19, 0.9642], ["Y", 0.3009, 0.1587, 0.7262], ["Y", 0.5207, 0.6893, 0.9337], ["O", 0.3394, 0.8505, 0.8515], ["O", 0.4269, 0.7814, 0.8006], ["O", 0.9245, 0.4243, 0.8899], ["Si", 0.2735, 0.865, 0.7296], ["N", 0.6584, 0.3105, 0.63], ["O", 0.3713, 0.8012, 0.7436], ["O", 0.3794, 0.0672, 0.7978], ["Si", 0.711, 0.0468, 0.8882], ["N", 0.5142, 0.3266, 0.7413], ["O", 0.0544, 0.6641, 0.8563], ["N", 0.8468, 0.459, 0.712], ["Y", 0.8419, 0.8458, 0.6671], ["O", 0.6713, 0.9009, 0.9095], ["O", 0.3654, 0.3429, 0.8067], ["O", 0.9078, 0.4101, 0.8347], ["O", 0.2327, 0.7724, 0.6792], ["Si", 0.2122, 0.9673, 0.788], ["O", 0.8823, 0.497, 0.7821], ["N", 0.6837, 0.974, 0.8544], ["O", 0.119, 0.9605, 0.6802], ["N", 0.8548, 0.6578, 0.9604], ["O", 0.126, 0.7967, 0.7974], ["Si", 0.5332, 0.1946, 0.8887], ["Si", 0.0168, 0.6923, 0.9486], ["O", 0.8758, 0.8574, 0.8262], ["Si", 0.673, 0.1724, 0.6415], ["O", 0.6403, 0.3166, 0.9654], ["Si", 0.2443, 0.3992, 0.7151], ["Y", 0.5418, 0.3192, 0.7896], ["O", 0.6465, 0.6516, 0.8941], ["O", 0.1486, 0.8357, 0.632], ["O", 0.3355, 0.1642, 0.6298], ["Y", 0.4791, 0.5739, 0.8165], ["Y", 0.8536, 0.0309, 0.9417], ["O", 0.2109, 0.5064, 0.9139], ["Si", 0.1223, 0.8198, 0.6669], ["Si", 0.9325, 0.6397, 0.7161], ["N", 0.5849, 0.3652, 0.9028], ["Y", 0.4072, 0.5328, 0.6608], ["N", 0.6905, 0.155, 0.677], ["Si", 0.182, 0.5166, 0.948], ["Si", 0.852, 0.3547, 0.8017], ["O", 0.6699, 0.8429, 0.9648], ["Y", 0.7407, 0.5098, 0.6575], ["Y", 0.646, 0.2305, 0.7209], ["O", 0.6571, 0.562, 0.7934], ["O", 0.1654, 0.3607, 0.9631], ["Y", 0.1647, 0.1545, 0.6541], ["N", 0.3332, 0.6629, 0.9618], ["O", 0.8193, 0.1724, 0.6279], ["O", 0.4894, 0.6413, 0.7651], ["O", 0.2422, 0.2825, 0.8917], ["N", 0.8208, 0.7007, 0.6314], ["O", 0.9759, 0.9992, 0.6294], ["Y", 0.8843, 0.7105, 0.7879], ["O", 0.2039, 0.3105, 0.7453], ["O", 0.5299, 0.0145, 0.6298], ["Y", 0.464, 0.9063, 0.6752], ["O", 0.3236, 0.155, 0.9653], ["O", 0.6444, 0.6121, 0.6841], ["O", 0.9552, 0.7017, 0.6813], ["O", 0.3594, 0.1011, 0.8977], ["Y", 0.0106, 0.4465, 0.7451], ["Y", 0.319, 0.2275, 0.8545], ["N", 0.104, 0.0394, 0.7928], ["O", 0.2761, 0.2991, 0.6917], ["O", 0.8501, 0.7018, 0.7373], ["O", 0.685, 0.2285, 0.7999], ["O", 0.2315, 0.4777, 0.8343], ["N", 0.6491, 0.1482, 0.9022], ["O", 0.1024, 0.7069, 0.7289], ["O", 0.9515, 0.3029, 0.7847], ["O", 0.3834, 0.6914, 0.6332], ["O", 0.7795, 0.546, 0.862], ["Si", 0.0352, 0.0077, 0.8271], ["O", 0.391, 0.5529, 0.7105], ["Y", 0.5931, 0.5672, 0.7323], ["Y", 0.7861, 0.3564, 0.9318], ["Y", 0.5263, 0.008, 0.8275], ["O", 0.1261, 0.9844, 0.8535], ["O", 0.523, 0.4923, 0.6291], ["O", 0.0571, 0.1671, 0.8369], ["Y", 0.0913, 0.3464, 0.8776], ["Si", 0.7817, 0.0768, 0.6952], ["N", 0.0234, 0.5232, 0.9587], ["Si", 0.6281, 0.5032, 0.8798], ["O", 0.9767, 0.4993, 0.6324], ["O", 0.0101, 0.0114, 0.9644], ["O", 0.1599, 0.8249, 0.9652]]}, "structure_after_r2scan": {"lattice_angstrom": [[9.228, 5.328, 0.0], [-9.228, 5.328, 0.0], [0.0, 0.0, 46.08]], "sites_fractional": [["Si", 0.9953, 0.5012, 0.5973], ["Si", 0.1633, 0.8331, 0.5962], ["Si", 0.9966, 0.9957, 0.5946], ["Si", 0.1681, 0.3386, 0.5981], ["Si", 0.3417, 0.6679, 0.5978], ["Si", 0.3351, 0.1672, 0.5955], ["Si", 0.5016, 0.4957, 0.5948], ["Si", 0.6664, 0.8316, 0.5866], ["Si", 0.5024, 0.0018, 0.5933], ["Si", 0.6644, 0.3308, 0.5948], ["Si", 0.8329, 0.6724, 0.5963], ["Si", 0.8345, 0.1697, 0.5922], ["C", 0.1695, 0.6669, 0.5844], ["C", 0.3331, 0.9977, 0.5821], ["C", 0.165, 0.1675, 0.5826], ["C", 0.3355, 0.5011, 0.5823], ["C", 0.4998, 0.8342, 0.5809], ["C", 0.4999, 0.3314, 0.5805], ["C", 0.6649, 0.665, 0.5801], ["C", 0.833, 0.0006, 0.5803], ["C", 0.6666, 0.1659, 0.5795], ["C", 0.8317, 0.5022, 0.582], ["C", 0.0007, 0.8335, 0.5807], ["C", 0.0016, 0.337, 0.5819], ["Si", 0.1669, 0.666, 0.5416], ["Si", 0.3329, 0.9997, 0.5406], ["Si", 0.1667, 0.1672, 0.5411], ["Si", 0.3328, 0.4995, 0.541], ["Si", 0.4988, 0.8329, 0.5392], ["Si", 0.4996, 0.3328, 0.5401], ["Si", 0.6662, 0.6654, 0.5391], ["Si", 0.8338, 0.0004, 0.5389], ["Si", 0.6664, 0.1673, 0.5394], ["Si", 0.8334, 0.5006, 0.5409], ["Si", 0.0008, 0.8331, 0.5403], ["Si", 0.0009, 0.335, 0.5407], ["C", 0.1667, 0.5, 0.5265], ["C", 0.3333, 0.8333, 0.5265], ["C", 0.1667, 1.0, 0.5265], ["C", 0.3333, 0.3333, 0.5265], ["C", 0.5, 0.6667, 0.5265], ["C", 0.5, 0.1667, 0.5265], ["C", 0.6667, 0.5, 0.5265], ["C", 0.8333, 0.8333, 0.5265], ["C", 0.6667, 1.0, 0.5265], ["C", 0.8333, 0.3333, 0.5265], ["C", 0.0, 0.6667, 0.5265], ["C", 0.0, 0.1667, 0.5265], ["Si", 0.1667, 0.5, 0.4854], ["Si", 0.3333, 0.8333, 0.4854], ["Si", 0.1667, 1.0, 0.4854], ["Si", 0.3333, 0.3333, 0.4854], ["Si", 0.5, 0.6667, 0.4854], ["Si", 0.5, 0.1667, 0.4854], ["Si", 0.6667, 0.5, 0.4854], ["Si", 0.8333, 0.8333, 0.4854], ["Si", 0.6667, 1.0, 0.4854], ["Si", 0.8333, 0.3333, 0.4854], ["Si", 0.0, 0.6667, 0.4854], ["Si", 0.0, 0.1667, 0.4854], ["C", 0.1667, 0.6667, 0.4717], ["C", 0.3333, 0.0, 0.4717], ["C", 0.1667, 0.1667, 0.4717], ["C", 0.3333, 0.5, 0.4717], ["C", 0.5, 0.8333, 0.4717], ["C", 0.5, 0.3333, 0.4717], ["C", 0.6667, 0.6667, 0.4717], ["C", 0.8333, 0.0, 0.4717], ["C", 0.6667, 0.1667, 0.4717], ["C", 0.8333, 0.5, 0.4717], ["C", 0.0, 0.8333, 0.4717], ["C", 0.0, 0.3333, 0.4717], ["Si", 0.1667, 0.6667, 0.4308], ["Si", 0.3333, 0.0, 0.4308], ["Si", 0.1667, 0.1667, 0.4308], ["Si", 0.3333, 0.5, 0.4308], ["Si", 0.5, 0.8333, 0.4308], ["Si", 0.5, 0.3333, 0.4308], ["Si", 0.6667, 0.6667, 0.4308], ["Si", 0.8333, 0.0, 0.4308], ["Si", 0.6667, 0.1667, 0.4308], ["Si", 0.8333, 0.5, 0.4308], ["Si", 0.0, 0.8333, 0.4308], ["Si", 0.0, 0.3333, 0.4308], ["C", 1.0, 0.5, 0.4172], ["C", 0.1667, 0.8333, 0.4172], ["C", 0.0, 0.0, 0.4172], ["C", 0.1667, 0.3333, 0.4172], ["C", 0.3333, 0.6667, 0.4172], ["C", 0.3333, 0.1667, 0.4172], ["C", 0.5, 0.5, 0.4172], ["C", 0.6667, 0.8333, 0.4172], ["C", 0.5, 1.0, 0.4172], ["C", 0.6667, 0.3333, 0.4172], ["C", 0.8333, 0.6667, 0.4172], ["C", 0.8333, 0.1667, 0.4172], ["Si", 1.0, 0.5, 0.3761], ["Si", 0.1667, 0.8333, 0.3761], ["Si", 0.0, 0.0, 0.3761], ["Si", 0.1667, 0.3333, 0.3761], ["Si", 0.3333, 0.6667, 0.3761], ["Si", 0.3333, 0.1667, 0.3761], ["Si", 0.5, 0.5, 0.3761], ["Si", 0.6667, 0.8333, 0.3761], ["Si", 0.5, 1.0, 0.3761], ["Si", 0.6667, 0.3333, 0.3761], ["Si", 0.8333, 0.6667, 0.3761], ["Si", 0.8333, 0.1667, 0.3761], ["C", 0.1667, 0.6667, 0.3625], ["C", 0.3333, 0.0, 0.3625], ["C", 0.1667, 0.1667, 0.3625], ["C", 0.3333, 0.5, 0.3625], ["C", 0.5, 0.8333, 0.3625], ["C", 0.5, 0.3333, 0.3625], ["C", 0.6667, 0.6667, 0.3625], ["C", 0.8333, 0.0, 0.3625], ["C", 0.6667, 0.1667, 0.3625], ["C", 0.8333, 0.5, 0.3625], ["C", 0.0, 0.8333, 0.3625], ["C", 0.0, 0.3333, 0.3625], ["H", 0.1667, 0.6667, 0.3392], ["H", 0.3333, 0.0, 0.3392], ["H", 0.1667, 0.1667, 0.3392], ["H", 0.3333, 0.5, 0.3392], ["H", 0.5, 0.8333, 0.3392], ["H", 0.5, 0.3333, 0.3392], ["H", 0.6667, 0.6667, 0.3392], ["H", 0.8333, 0.0, 0.3392], ["H", 0.6667, 0.1667, 0.3392], ["H", 0.8333, 0.5, 0.3392], ["H", 0.0, 0.8333, 0.3392], ["H", 0.0, 0.3333, 0.3392], ["Si", 0.9995, 0.501, 0.9986], ["Si", 0.1633, 0.8292, 0.0003], ["Si", 0.0066, 0.0001, 0.0004], ["Si", 0.1659, 0.3356, 0.9998], ["Si", 0.3318, 0.6645, 0.9981], ["Si", 0.3316, 0.1654, 0.0002], ["Si", 0.4976, 0.4968, 0.9983], ["Si", 0.6693, 0.8336, 0.0007], ["Si", 0.4991, 0.9994, 0.0073], ["Si", 0.6623, 0.3326, 0.9984], ["Si", 0.8354, 0.6656, 0.997], ["Si", 0.8336, 0.1703, 0.9999], ["C", 0.167, 0.6652, 0.0136], ["C", 0.3311, 0.9973, 0.0137], ["C", 0.168, 0.1699, 0.0138], ["C", 0.3341, 0.5002, 0.0133], ["C", 0.4994, 0.8317, 0.0131], ["C", 0.4988, 0.3328, 0.0132], ["C", 0.6662, 0.6646, 0.0122], ["C", 0.8354, 0.0024, 0.013], ["C", 0.6659, 0.1673, 0.0136], ["C", 0.8314, 0.497, 0.0126], ["C", 0.0, 0.8323, 0.0142], ["C", 0.999, 0.3346, 0.0134], ["Si", 0.1659, 0.6653, 0.0542], ["Si", 0.3321, 0.9992, 0.0554], ["Si", 0.1672, 0.1681, 0.0545], ["Si", 0.3332, 0.4996, 0.0541], ["Si", 0.4991, 0.8319, 0.0551], ["Si", 0.5, 0.3343, 0.0541], ["Si", 0.6672, 0.6657, 0.0537], ["Si", 0.8345, 0.0006, 0.0543], ["Si", 0.6672, 0.1676, 0.0552], ["Si", 0.8331, 0.4998, 0.0537], ["Si", 0.9993, 0.8322, 0.0544], ["Si", 0.0, 0.3339, 0.0543], ["C", 0.1667, 0.5, 0.0682], ["C", 0.3333, 0.8333, 0.0682], ["C", 0.1667, 1.0, 0.0682], ["C", 0.3333, 0.3333, 0.0682], ["C", 0.5, 0.6667, 0.0682], ["C", 0.5, 0.1667, 0.0682], ["C", 0.6667, 0.5, 0.0682], ["C", 0.8333, 0.8333, 0.0682], ["C", 0.6667, 1.0, 0.0682], ["C", 0.8333, 0.3333, 0.0682], ["C", 0.0, 0.6667, 0.0682], ["C", 0.0, 0.1667, 0.0682], ["Si", 0.1667, 0.5, 0.1093], ["Si", 0.3333, 0.8333, 0.1093], ["Si", 0.1667, 1.0, 0.1093], ["Si", 0.3333, 0.3333, 0.1093], ["Si", 0.5, 0.6667, 0.1093], ["Si", 0.5, 0.1667, 0.1093], ["Si", 0.6667, 0.5, 0.1093], ["Si", 0.8333, 0.8333, 0.1093], ["Si", 0.6667, 1.0, 0.1093], ["Si", 0.8333, 0.3333, 0.1093], ["Si", 0.0, 0.6667, 0.1093], ["Si", 0.0, 0.1667, 0.1093], ["C", 0.1667, 0.6667, 0.123], ["C", 0.3333, 0.0, 0.123], ["C", 0.1667, 0.1667, 0.123], ["C", 0.3333, 0.5, 0.123], ["C", 0.5, 0.8333, 0.123], ["C", 0.5, 0.3333, 0.123], ["C", 0.6667, 0.6667, 0.123], ["C", 0.8333, 0.0, 0.123], ["C", 0.6667, 0.1667, 0.123], ["C", 0.8333, 0.5, 0.123], ["C", 0.0, 0.8333, 0.123], ["C", 0.0, 0.3333, 0.123], ["Si", 0.1667, 0.6667, 0.1639], ["Si", 0.3333, 0.0, 0.1639], ["Si", 0.1667, 0.1667, 0.1639], ["Si", 0.3333, 0.5, 0.1639], ["Si", 0.5, 0.8333, 0.1639], ["Si", 0.5, 0.3333, 0.1639], ["Si", 0.6667, 0.6667, 0.1639], ["Si", 0.8333, 0.0, 0.1639], ["Si", 0.6667, 0.1667, 0.1639], ["Si", 0.8333, 0.5, 0.1639], ["Si", 0.0, 0.8333, 0.1639], ["Si", 0.0, 0.3333, 0.1639], ["C", 1.0, 0.5, 0.1775], ["C", 0.1667, 0.8333, 0.1775], ["C", 0.0, 0.0, 0.1775], ["C", 0.1667, 0.3333, 0.1775], ["C", 0.3333, 0.6667, 0.1775], ["C", 0.3333, 0.1667, 0.1775], ["C", 0.5, 0.5, 0.1775], ["C", 0.6667, 0.8333, 0.1775], ["C", 0.5, 1.0, 0.1775], ["C", 0.6667, 0.3333, 0.1775], ["C", 0.8333, 0.6667, 0.1775], ["C", 0.8333, 0.1667, 0.1775], ["Si", 1.0, 0.5, 0.2186], ["Si", 0.1667, 0.8333, 0.2186], ["Si", 0.0, 0.0, 0.2186], ["Si", 0.1667, 0.3333, 0.2186], ["Si", 0.3333, 0.6667, 0.2186], ["Si", 0.3333, 0.1667, 0.2186], ["Si", 0.5, 0.5, 0.2186], ["Si", 0.6667, 0.8333, 0.2186], ["Si", 0.5, 1.0, 0.2186], ["Si", 0.6667, 0.3333, 0.2186], ["Si", 0.8333, 0.6667, 0.2186], ["Si", 0.8333, 0.1667, 0.2186], ["C", 0.1667, 0.6667, 0.2322], ["C", 0.3333, 0.0, 0.2322], ["C", 0.1667, 0.1667, 0.2322], ["C", 0.3333, 0.5, 0.2322], ["C", 0.5, 0.8333, 0.2322], ["C", 0.5, 0.3333, 0.2322], ["C", 0.6667, 0.6667, 0.2322], ["C", 0.8333, 0.0, 0.2322], ["C", 0.6667, 0.1667, 0.2322], ["C", 0.8333, 0.5, 0.2322], ["C", 0.0, 0.8333, 0.2322], ["C", 0.0, 0.3333, 0.2322], ["H", 0.1667, 0.6667, 0.2555], ["H", 0.3333, 0.0, 0.2555], ["H", 0.1667, 0.1667, 0.2555], ["H", 0.3333, 0.5, 0.2555], ["H", 0.5, 0.8333, 0.2555], ["H", 0.5, 0.3333, 0.2555], ["H", 0.6667, 0.6667, 0.2555], ["H", 0.8333, 0.0, 0.2555], ["H", 0.6667, 0.1667, 0.2555], ["H", 0.8333, 0.5, 0.2555], ["H", 0.0, 0.8333, 0.2555], ["H", 0.0, 0.3333, 0.2555], ["O", 0.9089, 0.124, 0.898], ["Y", 0.4054, 0.2845, 0.9316], ["Y", 0.2113, 0.6346, 0.8252], ["O", 0.8223, 0.1466, 0.727], ["Y", 0.7808, 0.7946, 0.8712], ["O", 0.0357, 0.7063, 0.9146], ["O", 0.4911, 0.4889, 0.9621], ["Si", 0.9126, 0.4994, 0.8602], ["O", 0.6828, 0.8932, 0.6903], ["O", 0.1384, 0.4139, 0.7011], ["O", 0.2126, 0.5387, 0.775], ["O", 0.9443, 0.1069, 0.6798], ["Si", 0.3812, 0.6651, 0.7709], ["Y", 0.9908, 0.3502, 0.6637], ["Y", 0.2124, 0.8362, 0.8855], ["N", 0.4123, 0.9818, 0.7109], ["O", 0.5219, 0.4286, 0.8525], ["Y", 0.1455, 0.2461, 0.797], ["O", 0.5157, 0.1442, 0.8538], ["N", 0.1717, 0.3518, 0.6355], ["O", 0.2289, 0.9288, 0.752], ["O", 0.8279, 0.1791, 0.9642], ["Y", 0.3099, 0.1177, 0.7204], ["Y", 0.5287, 0.6768, 0.935], ["O", 0.352, 0.8112, 0.8545], ["O", 0.4347, 0.7381, 0.8035], ["O", 0.9046, 0.3788, 0.8816], ["Si", 0.2918, 0.8405, 0.7319], ["N", 0.6598, 0.3045, 0.6314], ["O", 0.3896, 0.7833, 0.7479], ["O", 0.3831, 0.0231, 0.7989], ["Si", 0.7321, 0.0205, 0.8878], ["N", 0.518, 0.2984, 0.7392], ["O", 0.069, 0.6397, 0.8585], ["N", 0.8791, 0.4473, 0.705], ["Y", 0.8397, 0.8275, 0.668], ["O", 0.7061, 0.874, 0.9088], ["O", 0.3651, 0.301, 0.807], ["O", 0.8981, 0.4482, 0.8244], ["O", 0.2441, 0.7554, 0.6746], ["Si", 0.216, 0.9307, 0.7882], ["O", 0.8472, 0.4185, 0.7698], ["N", 0.7045, 0.9427, 0.8548], ["O", 0.1611, 0.9685, 0.6813], ["N", 0.8529, 0.6638, 0.961], ["O", 0.131, 0.758, 0.797], ["Si", 0.5384, 0.153, 0.8892], ["Si", 0.0083, 0.6822, 0.9489], ["O", 0.8873, 0.8139, 0.8281], ["Si", 0.6747, 0.1651, 0.6421], ["O", 0.6495, 0.3148, 0.9634], ["Si", 0.2583, 0.3779, 0.7147], ["Y", 0.5335, 0.2707, 0.788], ["O", 0.6166, 0.5978, 0.8966], ["O", 0.1485, 0.8385, 0.6317], ["O", 0.3346, 0.1629, 0.6301], ["Y", 0.4789, 0.5309, 0.8155], ["Y", 0.8623, 0.0188, 0.9426], ["O", 0.1849, 0.4865, 0.9139], ["Si", 0.1424, 0.8195, 0.6667], ["Si", 0.9585, 0.6237, 0.715], ["N", 0.6025, 0.3298, 0.9013], ["Y", 0.3831, 0.5123, 0.6592], ["N", 0.6986, 0.144, 0.6774], ["Si", 0.1756, 0.5076, 0.9483], ["Si", 0.8448, 0.323, 0.7983], ["O", 0.6671, 0.8402, 0.9653], ["Y", 0.7636, 0.5054, 0.6585], ["Y", 0.677, 0.2393, 0.7213], ["O", 0.6575, 0.5166, 0.7927], ["O", 0.1592, 0.3556, 0.9641], ["Y", 0.1573, 0.1426, 0.6538], ["N", 0.332, 0.6532, 0.9609], ["O", 0.8214, 0.168, 0.6281], ["O", 0.4874, 0.6005, 0.7661], ["O", 0.2695, 0.2756, 0.8934], ["N", 0.8194, 0.6895, 0.6318], ["O", 0.9714, 0.9874, 0.6294], ["Y", 0.8867, 0.65, 0.7891], ["O", 0.1914, 0.2951, 0.7451], ["O", 0.5316, 0.0092, 0.63], ["Y", 0.4749, 0.889, 0.6742], ["O", 0.3243, 0.1476, 0.9659], ["O", 0.6815, 0.6106, 0.6877], ["O", 0.9782, 0.7113, 0.6827], ["O", 0.3669, 0.0729, 0.8999], ["Y", 0.0262, 0.3998, 0.744], ["Y", 0.3237, 0.192, 0.8564], ["N", 0.1121, 0.0049, 0.7949], ["O", 0.283, 0.2746, 0.6917], ["O", 0.8714, 0.6652, 0.7394], ["O", 0.6841, 0.1909, 0.8026], ["O", 0.2298, 0.4382, 0.8351], ["N", 0.6463, 0.0983, 0.9037], ["O", 0.1278, 0.6861, 0.7273], ["O", 0.9616, 0.2778, 0.7889], ["O", 0.3887, 0.6882, 0.6326], ["O", 0.794, 0.5532, 0.8657], ["Si", 0.0435, 0.9665, 0.8291], ["O", 0.4087, 0.5289, 0.7103], ["Y", 0.6057, 0.5437, 0.7331], ["Y", 0.7934, 0.3227, 0.93], ["Y", 0.5354, 0.9683, 0.8293], ["O", 0.1418, 0.9489, 0.8548], ["O", 0.5164, 0.4918, 0.6296], ["O", 0.0666, 0.1267, 0.8397], ["Y", 0.1035, 0.3232, 0.8789], ["Si", 0.7922, 0.0683, 0.6952], ["N", 0.018, 0.5162, 0.9594], ["Si", 0.6283, 0.4678, 0.8802], ["O", 0.9778, 0.4966, 0.6328], ["O", 0.0184, 0.0075, 0.9657], ["O", 0.1548, 0.8156, 0.965]]}, "definitions": "The barrier for holes is the channel's valence edge less the insulator's, and that for electrons is the insulator's conduction edge less the channel's. By our own rule, the glass's valence edge passes over one filled level for every 20 anions, which in oxides usually puts it 0.2 to 0.7 eV under the highest, and with nitrogen can put it further. Its conduction edge passes over up to as many empty levels that are spread over fewer than ten atoms.", "run_times": ["r²SCAN and HSE06 on the channel's crystal (8 atoms): 8 s on 16 vCPUs (Intel Xeon).", "melt, quench and vibrations of the glass with PET-MAD, 6 runs (107 atoms): 1,632 to 2,508 s each on 4 vCPUs (AMD EPYC).", "r²SCAN relaxation of the glass in the DFT code, 6 runs (107 atoms): 101 to 307 s each on 16 vCPUs (AMD EPYC, Intel Xeon).", "levels of the glass in the DFT code, once with HSE06 and twice with dielectric-dependent PBE0, 6 runs (107 atoms): 181 to 461 s each on 16 vCPUs (AMD EPYC, Intel Xeon).", "melt and quench of the insulator on the channel with PET-MAD, 10 runs (281 atoms): 1,162 to 1,492 s each on 16 vCPUs (AMD EPYC).", "r²SCAN relaxation of the stack in the DFT code, 10 runs (377 atoms): 168 to 832 s each on 16 vCPUs (AMD EPYC, Intel Xeon)."]}